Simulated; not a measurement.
{"material": "amorphous SiO₂/largely crystalline HfO₂ with an oxide layer of V, at 3.6×10¹⁴ cations/cm²", "family": "thinner and thicker dipole layers between amorphous silica and largely crystalline hafnia", "design": {"dopant": "V", "codopant": null, "share": 50, "cations": 4}, "added_cations_1e14_per_cm2": {"V": 3.63}, "method": "Learned potentials made this structure. NEP89 quenched the two films, and PET-MAD relaxed them, and then, with every mass set to 25 u, melted the middle of the stack at 5000 K, held it at 3200 K for 4.5 ps, cooled it to 1400 K in 9 ps and then to 100 K, and relaxed it. r²SCAN at 500 eV (PAW, Γ point, dipole correction) then relaxed it for up to 12 steps, towards 0.12 eV/Å. Atoms tagged 0 stayed where the potentials put them, and those tagged 2 moved as one body. The undoped stacks' and crystalline oxides' values were calculated beforehand in the DFT code, with the same PAW files. A threshold shift is the vacuum step of a blank, which is the same stack with a layer of HfO₂, less this stack's. The blank's layer has as many cations as this one. What HSE06 adds to the blank is taken from a blank with eight. No cell was tested for whether bonds still join the silica to the hafnia.", "check_against_measurements": "At this dose the method failed its check. With La, Al and Y, mean shifts from the blank were 0.165 V off, where predicting no shift gives 0.166, though the three came out in the measured order. From the stack with no layer, which wasn't the check's zero, they were 0.05 V off. The measured values were interpolated or scaled from other doses, and the other elements and quantities are unchecked at this one. No measured shift was compared for V.", "limits": "There is no silicon channel, gate metal or fixed charge, and the layer was put at the interface by hand. The potentials have no explicit long-range electrostatics. PET-MAD's energies favour large dipoles more than r²SCAN's do, so it probably exaggerates differences between layers. The slab's free faces can set its gap. The melt's height is fixed by an assumed volume for each oxide, which the added thickness mostly repeats.", "note": "This is one small glass. Its step scatters from glass to glass by 0.6 to 1.2 V, depending on the layer, so only the mean of many is a prediction. A state's shares are as the DFT code divides it among the atoms, and another division would give other shares.", "zero_of_the_shifts": "The blank only adds HfO₂ to HfO₂, which should shift nothing, yet its vacuum step lies 0.21 ± 0.05 V from that of the stack with no layer, for an unknown cause. So the zero of these shifts is unsure by about that much, and those from the blank were mostly more negative than the measured ones. This layer's mean shift is negative from the blank and positive from the stack with no layer, so the calculation doesn't show which way it moves a threshold.", "threshold_shift_of_all_cells_V": {"mean": -0.183, "standard_error": 0.064, "cells": 127, "mean_from_the_stack_with_no_layer": 0.032}, "r2SCAN": {"vacuum_step_hafnia_less_silica_eV": -1.388, "slab_gap_eV": 1.758, "highest_filled_state_shares": {"O": 0.94, "Si": 0.0, "Hf": 0.04, "V": 0.02}, "lowest_empty_state_shares": {"O": 0.24, "Si": 0.01, "Hf": 0.01, "V": 0.74}, "threshold_shift_V": 0.139, "largest_force_left_eV_per_angstrom": 0.082, "dopants": {"V": {"effective_coordination_number": 3.99, "oxygen_bond_angstrom": 1.733, "share_of_its_oxygens_on_Si": 0.31, "share_of_its_oxygens_on_Hf": 0.5}}, "Si_O_Si_bridges": 43, "oxygens_on_one_Si": 10, "O_O_bonds": 0}, "structure_from_the_learned_potentials": {"cell_angstrom": [10.5, 10.5, 28.0], "elements": "O O O O O O O O O O Si O O Si O Si O Si Si Si O O Si O Si Si O O O O O O O O O Si Si Si Si O O O O Si Si Si Si O O O O O O Si O Si Si Si O Si Si O O O Si O O O O O O O Hf O O Hf O O O Hf Hf O Hf O Hf Hf Hf Hf O Hf O O Hf O O O Hf Hf Hf O O O O O O O O O O O O Hf Hf O Hf Hf O O O Hf O O Hf O O O O O Hf O O O O O O Hf O O Hf O O O O Hf O O O O O O V V O V O O O V", "tags": "00000010100110011001011100111000000101111111001101010010101110101011111111121122221111221121212211222221111222121122121111112121212212212211222211111111111111", "positions_angstrom": [[5.554, 1.892, 6.209], [6.562, 4.452, 5.7], [10.26, 9.547, 7.646], [0.335, 1.472, 8.765], [4.855, 10.169, 7.573], [3.696, 0.195, 5.232], [8.723, 4.504, 12.149], [0.95, 10.071, 5.319], [1.285, 8.519, 12.316], [6.982, 8.707, 7.674], [5.445, 3.518, 6.503], [3.727, 7.963, 13.116], [4.223, 0.374, 11.269], [2.313, 3.588, 6.136], [0.058, 5.784, 7.912], [3.534, 6.973, 9.531], [3.717, 4.244, 13.668], [0.138, 5.9, 6.297], [1.889, 1.726, 8.368], [5.321, 8.179, 13.241], [4.656, 7.613, 8.478], [0.405, 7.092, 10.248], [2.218, 8.3, 13.63], [8.042, 3.793, 9.611], [2.177, 0.62, 5.693], [10.296, 10.442, 8.975], [5.865, 4.566, 12.196], [2.249, 1.421, 12.648], [9.324, 2.203, 11.185], [8.821, 9.131, 5.615], [3.919, 3.954, 6.045], [5.776, 3.847, 8.093], [0.394, 7.495, 5.947], [2.238, 0.575, 7.301], [6.264, 9.827, 5.433], [5.721, 10.347, 11.261], [7.304, 8.705, 6.061], [3.159, 1.582, 11.317], [0.752, 5.766, 9.363], [4.738, 3.085, 15.802], [8.834, 0.085, 9.679], [6.528, 5.811, 10.008], [2.771, 8.267, 10.12], [4.809, 3.487, 12.707], [7.601, 5.665, 6.143], [6.919, 4.729, 8.897], [8.499, 0.806, 11.095], [5.892, 9.58, 12.68], [7.612, 5.646, 7.765], [2.373, 5.916, 9.022], [9.173, 5.46, 5.696], [4.793, 7.259, 19.189], [2.057, 3.175, 7.684], [10.387, 9.056, 6.103], [0.708, 9.75, 10.101], [5.102, 0.3, 6.089], [5.665, 5.921, 11.348], [5.566, 8.991, 8.439], [8.893, 10.34, 12.381], [1.273, 8.39, 10.72], [9.205, 3.78, 10.758], [7.103, 7.134, 5.606], [7.534, 0.84, 14.582], [1.957, 2.213, 5.27], [5.112, 7.163, 16.033], [1.336, 4.87, 5.786], [5.872, 9.376, 9.972], [6.108, 7.093, 12.34], [4.008, 2.961, 11.433], [0.088, 4.488, 10.179], [2.613, 1.648, 9.795], [6.881, 0.984, 11.17], [1.804, 1.035, 14.61], [1.293, 1.91, 19.152], [8.339, 7.074, 19.017], [1.367, 7.306, 21.235], [4.948, 1.921, 19.191], [10.072, 4.312, 16.842], [8.367, 5.94, 22.711], [10.117, 4.641, 22.34], [4.87, 2.057, 21.238], [4.87, 5.938, 22.707], [9.878, 5.628, 18.557], [8.296, 1.632, 19.001], [1.252, 3.089, 17.213], [6.426, 5.879, 18.687], [6.615, 9.89, 22.337], [6.62, 4.644, 22.338], [2.166, 1.122, 16.678], [6.42, 0.627, 18.607], [6.616, 8.417, 20.945], [3.074, 3.218, 17.993], [1.366, 2.055, 21.239], [1.035, 4.49, 18.902], [1.366, 8.746, 22.76], [8.365, 0.688, 22.715], [8.343, 8.264, 17.045], [10.422, 0.406, 18.666], [10.115, 9.892, 22.338], [3.118, 3.167, 20.954], [10.117, 3.167, 20.952], [8.364, 8.747, 22.757], [4.871, 3.497, 22.764], [8.768, 9.01, 15.09], [2.173, 5.17, 16.587], [4.919, 4.745, 18.557], [2.1, 3.097, 15.262], [4.864, 0.688, 22.71], [10.117, 8.417, 20.948], [3.117, 8.418, 20.948], [4.491, 10.096, 18.442], [8.367, 7.305, 21.233], [2.951, 5.184, 18.702], [7.021, 9.534, 17.662], [4.866, 7.306, 21.233], [3.118, 4.641, 22.34], [1.784, 9.929, 18.698], [1.368, 5.936, 22.708], [10.074, 1.773, 17.151], [3.152, 1.154, 18.521], [0.06, 4.217, 14.163], [8.07, 4.531, 18.388], [0.465, 5.841, 15.478], [2.247, 9.64, 14.512], [8.368, 3.498, 22.765], [9.684, 9.348, 17.879], [10.114, 5.888, 20.752], [6.496, 6.912, 16.921], [8.367, 2.055, 21.24], [6.705, 1.833, 16.88], [1.366, 3.495, 22.768], [3.11, 0.639, 20.753], [8.967, 6.049, 14.582], [3.117, 5.89, 20.754], [10.113, 0.639, 20.755], [3.231, 8.49, 18.506], [4.867, 8.746, 22.761], [6.614, 0.64, 20.754], [8.435, 2.937, 17.143], [4.574, 5.69, 15.62], [1.364, 0.687, 22.712], [6.619, 5.89, 20.75], [6.62, 3.168, 20.951], [3.116, 9.893, 22.338], [5.577, 2.33, 13.534], [1.794, 7.049, 19.007], [1.555, 7.073, 14.448], [3.847, 7.866, 16.738], [5.711, 8.017, 14.794], [4.178, 6.169, 10.782], [5.934, 1.657, 15.168], [8.931, 4.507, 13.939], [4.912, 0.475, 15.341], [3.585, 4.204, 15.397], [10.323, 0.789, 14.528], [8.076, 3.507, 15.124], [10.035, 6.852, 16.96], [8.882, 10.426, 14.156]]}, "structure_after_r2SCAN": {"cell_angstrom": [10.5, 10.5, 28.0], "elements": "O O O O O O O O O O Si O O Si O Si O Si Si Si O O Si O Si Si O O O O O O O O O Si Si Si Si O O O O Si Si Si Si O O O O O O Si O Si Si Si O Si Si O O O Si O O O O O O O Hf O O Hf O O O Hf Hf O Hf O Hf Hf Hf Hf O Hf O O Hf O O O Hf Hf Hf O O O O O O O O O O O O Hf Hf O Hf Hf O O O Hf O O Hf O O O O O Hf O O O O O O Hf O O Hf O O O O Hf O O O O O O V V O V O O O V", "tags": "00000010100110011001011100111000000101111111001101010010101110101011111111121122221111221121212211222221111222121122121111112121212212212211222211111111111111", "positions_angstrom": [[5.554, 1.892, 6.209], [6.562, 4.452, 5.7], [10.26, 9.547, 7.646], [0.335, 1.472, 8.765], [4.855, 10.169, 7.573], [3.696, 0.195, 5.232], [8.798, 4.6, 12.086], [0.95, 10.071, 5.319], [1.371, 8.61, 12.284], [6.982, 8.707, 7.674], [5.445, 3.518, 6.503], [3.874, 8.168, 13.007], [4.279, 0.472, 11.236], [2.313, 3.588, 6.136], [0.058, 5.784, 7.912], [3.545, 6.992, 9.534], [3.828, 4.351, 13.55], [0.138, 5.9, 6.297], [1.889, 1.726, 8.368], [5.469, 8.348, 13.137], [4.656, 7.613, 8.478], [0.439, 7.103, 10.254], [2.379, 8.488, 13.551], [8.053, 3.815, 9.611], [2.177, 0.62, 5.693], [10.296, 10.442, 8.975], [5.981, 4.719, 12.189], [2.382, 1.653, 12.594], [9.379, 2.258, 11.151], [8.821, 9.131, 5.615], [3.919, 3.954, 6.045], [5.776, 3.847, 8.093], [0.394, 7.495, 5.947], [2.238, 0.575, 7.301], [6.264, 9.827, 5.433], [5.781, 10.466, 11.183], [7.304, 8.705, 6.061], [3.272, 1.72, 11.249], [0.78, 5.785, 9.349], [4.906, 3.248, 15.664], [8.822, 0.125, 9.624], [6.525, 5.857, 9.95], [2.775, 8.302, 10.064], [4.936, 3.594, 12.609], [7.601, 5.665, 6.143], [6.919, 4.729, 8.897], [8.521, 0.889, 11.018], [6.037, 9.754, 12.612], [7.612, 5.646, 7.765], [2.4, 5.919, 9.031], [9.173, 5.46, 5.696], [5.038, 7.515, 19.047], [2.057, 3.175, 7.684], [10.387, 9.056, 6.103], [0.691, 9.765, 10.106], [5.102, 0.3, 6.089], [5.725, 6.043, 11.312], [5.566, 8.991, 8.439], [8.936, 10.417, 12.287], [1.297, 8.416, 10.701], [9.25, 3.824, 10.717], [7.103, 7.134, 5.606], [7.701, 1.039, 14.484], [1.957, 2.213, 5.27], [5.312, 7.312, 15.898], [1.336, 4.87, 5.786], [5.886, 9.42, 9.954], [6.221, 7.258, 12.215], [4.186, 3.067, 11.298], [0.138, 4.494, 10.147], [2.644, 1.708, 9.772], [6.914, 1.122, 11.048], [1.928, 1.232, 14.519], [1.511, 2.144, 19.005], [8.556, 7.314, 18.873], [1.598, 7.552, 21.084], [5.173, 2.147, 19.044], [10.271, 4.533, 16.732], [8.598, 6.186, 22.56], [10.348, 4.886, 22.189], [5.1, 2.302, 21.087], [5.1, 6.183, 22.556], [10.095, 5.857, 18.43], [8.518, 1.865, 18.855], [1.446, 3.308, 17.109], [6.644, 6.085, 18.551], [6.846, 10.135, 22.186], [6.851, 4.89, 22.187], [2.356, 1.314, 16.56], [6.637, 0.849, 18.465], [6.846, 8.663, 20.794], [3.288, 3.447, 17.839], [1.597, 2.301, 21.088], [1.246, 4.718, 18.783], [1.597, 8.992, 22.609], [8.596, 0.933, 22.564], [8.549, 8.473, 16.932], [10.655, 0.622, 18.516], [10.346, 10.137, 22.187], [3.349, 3.412, 20.803], [10.348, 3.413, 20.801], [8.595, 8.992, 22.606], [5.101, 3.743, 22.613], [8.943, 9.184, 14.97], [2.356, 5.363, 16.45], [5.122, 4.987, 18.436], [2.248, 3.287, 15.157], [5.094, 0.933, 22.559], [10.348, 8.662, 20.797], [3.348, 8.664, 20.797], [4.708, 10.326, 18.266], [8.597, 7.551, 21.082], [3.152, 5.412, 18.561], [7.23, 9.742, 17.536], [5.097, 7.551, 21.082], [3.349, 4.886, 22.189], [2.004, 10.151, 18.585], [1.599, 6.182, 22.557], [10.281, 1.99, 17.004], [3.375, 1.38, 18.378], [0.226, 4.419, 14.036], [8.284, 4.756, 18.275], [0.636, 6.036, 15.351], [2.399, 9.847, 14.401], [8.599, 3.744, 22.614], [9.897, 9.584, 17.715], [10.345, 6.134, 20.601], [6.7, 7.081, 16.775], [8.598, 2.3, 21.089], [6.907, 2.056, 16.76], [1.597, 3.74, 22.616], [3.34, 0.885, 20.602], [9.136, 6.252, 14.466], [3.348, 6.136, 20.603], [10.344, 0.884, 20.604], [3.463, 8.717, 18.36], [5.097, 8.991, 22.61], [6.845, 0.885, 20.603], [8.645, 3.154, 17.035], [4.77, 5.848, 15.451], [1.595, 0.932, 22.561], [6.85, 6.135, 20.599], [6.851, 3.414, 20.8], [3.346, 10.138, 22.187], [5.682, 2.425, 13.432], [2.018, 7.276, 18.861], [1.781, 7.257, 14.4], [4.052, 8.009, 16.616], [5.894, 8.179, 14.672], [4.205, 6.246, 10.813], [6.098, 1.825, 15.079], [9.086, 4.696, 13.847], [5.123, 0.614, 15.304], [3.748, 4.378, 15.281], [10.456, 0.967, 14.374], [8.248, 3.705, 15.032], [10.245, 7.067, 16.828], [9.017, 10.592, 14.04]]}, "run_times": ["melt and quench of 2 cells with the learned potential PET-MAD, 64 runs (158 atoms): 4,164 to 5,514 s each on 4 vCPUs (AMD EPYC).", "r²SCAN relaxation, 128 runs (158 atoms): 107 to 878 s each on 16 vCPUs (AMD EPYC, Intel Xeon).", "HSE06 single point, 4 runs (158 atoms): 490 to 1,251 s each on 16 vCPUs (AMD EPYC, Intel Xeon)."]}